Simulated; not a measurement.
{"formula": "In5As3Se3", "space_group": "Pmm2", "property": "second-order optical susceptibility", "method": {"name": "r²SCAN perturbation theory to third order, for the electrons at low frequency with the ions held, on the structure from r²SCAN+rVV10", "program": "The DFT code, with our own scripts for the figures over directions", "known_error": "The error of these figures isn't known, since our tests against measurement counted no such run."}, "notes": ["The response has local fields but no excitons, and keeps r²SCAN's own gap, which is about 0.4 eV on its k-mesh, though a mesh can miss the band edges.", "A direction in square brackets is a lattice vector's."], "caution": "Some of these results are doubtful; see the notes after them.", "values": {"powder_d_pm_per_V": null, "largest_d_with_pump_and_harmonic_polarised_alike_pm_per_V": null}, "structure": {"cell": {"a": 4.221, "b": 12.622, "c": 5.993}, "sites": [["In", "1a", 0, 0, 0], ["In", "2g", 0, 0.3454, 0.0093], ["In", "2h", 0.5, 0.1721, 0.5038], ["As", "1c", 0.5, 0, 0.2573], ["As", "2g", 0, 0.1735, 0.7608], ["Se", "1b", 0, 0.5, 0.7416], ["Se", "2h", 0.5, 0.351, 0.2812]], "relaxed_in": "r²SCAN+rVV10", "starting_structure": "a calculated one, made by putting other elements into a structure from the Materials Project or the Crystallography Open Database and relaxing it with the learned potential PET-OMat"}, "ground_state": {"method": "r²SCAN+rVV10", "program": "dft", "energy_above_hull_meV_per_atom": 15, "magnetic_order": "none"}, "notes_on_the_results": {"notes": ["This run failed a check, so its figures are only in these notes, as calculated, and aren't given as values. In r²SCAN+rVV10 the least direct gap is only 0.40 eV, under our limit of 0.7 eV, below which a response of third order depends strongly on the gap, and may not be converged.", "d = χ⁽²⁾/2 in pm/V, with x, y and z along a, b and c: d₃₁ = +84.5, d₃₂ = −74.0, d₃₃ = +3.42, and symmetry gives the rest.", "Kurtz and Perry's root mean square over orientations, as for a powder, is 67.2 pm/V. With the pump and its harmonic polarised alike, d reaches 98.2 pm/V, along [201].", "The electrons' refractive index at low frequency is 3.077 for light polarised along a, 2.995 along b and 2.989 along c. Miller's ratio, the powder's d over the cube of the mean susceptibility of 8.12, is 0.125 pm/V. The run bounds its own numerical error at 0.21 pm/V in an entry of d.", "The remaining notes are on the crystal's structure and ground state.", "In r²SCAN+rVV10, a gap as narrow as this crystal's is often half the real one, or less."]}, "run_times": {"this_property": ["r²SCAN DFPT Raman tensors and χ⁽²⁾ with their ground state (11 atoms, 48 k-points, 364-point k-mesh for the density and further k-points of its own for the field's response): 25 min on 16 vCPUs (AMD EPYC)."]}}